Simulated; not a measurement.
{"formula": "BaCa2MgSi2O8", "space_group": "P-3", "property": "large polarons", "method": {"name": "r²SCAN, by Fröhlich's model and Feynman's solution of it, from the band masses, the Born charges and the vibrations at Γ", "program": "dft", "known_error": "In our tests on six simple semiconductors and halides, the electrons' coupling lay within 20% of the value that follows from measurements in five (listed by Devreese, arXiv:cond-mat/0004497) and was half of it in CuCl (whose measured phonon we took from memory), and holes, edges of d or f bands and compounds of Pb, Bi or Po weren't tested."}, "notes": ["Masses are in electron masses, at the polar phonons' energy from each band edge, and α is the Fröhlich coupling. The model leaves out short-range forces, which can trap a carrier whatever its α.", "Here k is in the reciprocal vectors of the cell that is given.", "The remaining notes are on the crystal's structure and ground state.", "The gap in r²SCAN is typically 20 to 30% too narrow, by our tests."], "caution": "The crystal's structure or ground state is in some doubt; see the notes after the results.", "values": {"electron_frohlich_coupling": 2.52, "electron_polaron_binding_meV": 150, "electron_polaron_mass_m_e": 0.73, "hole_frohlich_coupling": 9.53, "hole_polaron_binding_meV": null, "hole_polaron_mass_m_e": null, "mean_longitudinal_polar_phonon_meV": 57}, "structure": {"cell": {"a": 5.426, "c": 6.8}, "sites": [["Ba", "1a", 0, 0, 0], ["Ca", "2d", "1/3", "2/3", 0.3407], ["Mg", "1b", 0, 0, 0.5], ["Si", "2d", "1/3", "2/3", 0.7727], ["O", "2d", "1/3", "2/3", 0.0084], ["O", "6g", 0.1163, 0.3544, 0.6752]], "relaxed_in": "r²SCAN", "starting_structure": "a measured one from the Crystallography Open Database"}, "ground_state": {"method": "r²SCAN", "program": "dft", "energy_above_hull_meV_per_atom": 0, "magnetic_order": "none"}, "notes_on_the_results": {"notes": ["ε∞ is 3.14 and ε₀ is 12.6, and 1/ε∞ − 1/ε₀, as a mean over directions, is 0.238. The longitudinal polar modes that screen most lie between 35 and 127 meV. One mean stands for them only roughly.", "Electrons, at Γ: the conductivity mass is 0.44, and α uses ⟨√m⟩² = 0.43. Summed over the polar modes, α is 2.52, and with a mean phonon of 57 meV the length √(ħ/2mω) is 12.4 Å. The polaron is bound by 150 meV, and its mass is 0.73.", "Holes, at a point near k = (0.33, 0.32, 0.04): the conductivity mass is 6.4, and α uses ⟨√m⟩² = 5.9. Summed over the polar modes, α is 9.53, and with a mean phonon of 57 meV the length √(ħ/2mω) is 3.4 Å. The polaron is bound by 709 meV, and its mass is 790. With the band's anisotropy, the coupling adds to the polaron's mass, to first order, as α = 12.08 would in a round band. By direction and band, the masses run from about 2.2 to 14 or more, so one mass stands for them only roughly. The polaron's binding and mass count as no value, since so strongly coupled a carrier may well trap itself and hop, which a large polaron's model doesn't describe. Many carriers would lie further from the edge than the band was followed, so the conductivity mass and the polaron's mass are rough.", "Each band within 0.12 eV of an edge is calculated out to 0.4 Å⁻¹ from it, and interpolated smoothly between the calculated directions. The conductivity mass is from the carriers' mean squared speed in those bands, by Boltzmann's weights. Their kT is set to two fifths of the phonons' energy, so that a parabolic band's current would be carried at that energy.", "For the coupling and the range of masses, a band is taken as a parabola in each direction, which understates α and the polaron's mass where it flattens further out. Where it doesn't reach the phonons' energy, the parabola is fitted where it comes nearest to that, and is rough. In the coupling, a split-off band counts by its Boltzmann factor at 300 K, or is left out if it's over 0.04 eV away and flat in some direction. A polaron's mass is the conductivity mass times the factor that Feynman's whole solution gives for the ellipsoid that best fits its band.", "The remaining notes are on the crystal's structure and ground state.", "Learned potentials relaxed some other structures of this formula and put them higher, and DFT didn't calculate them, so one may still be lower."]}, "run_times": {"this_property": ["r²SCAN DFPT Γ-point phonons, permittivity and Born charges with their ground state (14 atoms, 72 k-points): 80 s on 16 vCPUs (AMD EPYC).", "r²SCAN single point with band energies, 2 runs (14 atoms, 72 k-points): 7 s (bands at 1 k-point) and 18 s (bands at 77 k-points) on 4 vCPUs (AMD EPYC).", "r²SCAN single point with band energies (14 atoms, 72 k-points, bands at 393 k-points): 10 s on 16 vCPUs (AMD EPYC).", "Together these used 26 vCPU-minutes."]}}